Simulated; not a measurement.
{"formula": "Cd4Te3Se", "space_group": "R3m", "property": "surface energy and band edges", "of": {"face": "(1 0 -1 1)", "terminations": ["Cd, with Te at 0.25 Å, Cd at 0.97 Å, Te at 1.22 Å, Cd at 1.98 Å and Se at 2.21 Å beneath it as cut", "Te, with Cd at 0.25 Å and Se at 0.98 Å beneath it as cut"]}, "method": {"name": "r²SCAN+rVV10 on a slab", "program": "dft"}, "notes": ["The cut breaks 5.9 Cd–Te (2.80 Å) and 1.5 Cd–Se (2.72 Å) bonds per nm², for the two new faces together.", "The slab's two sides differ, so its energy and stress are their means, and any pair of numbers is in the order of the terminations.", "The slab is bare and stoichiometric. A learned potential (PET-OMat) chose its cut.", "The values leave out spin–orbit coupling.", "The remaining notes are on the crystal's structure and ground state.", "Without spin–orbit coupling, a narrow gap in r²SCAN+rVV10 of a compound of Sb, Te, Hg or Tl can be too wide as well as too narrow.", "With spin–orbit coupling a gap in r²SCAN+rVV10 is usually too narrow, so it needn't be nearer the real one than the gap without."], "caution": "Some of these results are doubtful; see the notes after them.", "structure": {"cell": {"a": 4.536, "c": 44.43}, "sites": [["Cd", "3a", 0, 0, 0], ["Cd", "3a", 0, 0, 0.2473], ["Cd", "3a", 0, 0, 0.4948], ["Cd", "3a", 0, 0, 0.7424], ["Te", "3a", 0, 0, 0.184], ["Te", "3a", 0, 0, 0.4315], ["Te", "3a", 0, 0, 0.9364], ["Se", "3a", 0, 0, 0.6829]], "relaxed_in": "r²SCAN+rVV10", "starting_structure": "a calculated one from the Alexandria database", "slab": {"atoms": 40, "thickness_A": 19.6, "surface_cell": {"a": 4.54, "b": 15.04, "gamma": 98.7}}}, "values": {"mean_surface_energy_J_per_m2": null, "ionisation_energy_eV": null, "electron_affinity_eV": null}, "ground_state": {"method": "r²SCAN+rVV10", "program": "dft", "energy_above_hull_meV_per_atom": 14, "magnetic_order": "none"}, "notes_on_the_results": {"notes": ["As cut, the slab seems to have an electric field inside, from a polar cut or from charge that passes between its sides, and it wasn't relaxed. Another termination of this face needn't have one. Such a field tilts a slab's levels, and makes its energy depend on its thickness. So its figures are unreliable, and none is given as a value.", "The remaining notes are on the crystal's structure and ground state.", "Another structure of this formula, one from the Materials Project in space group Pmm2, lies 6 meV per atom below the crystal."], "on_the_method": {"known_error": "None applies, since it gives no value."}}, "run_times": {"this_property": ["The learned potential PET-OMat, first guess at the structure, which DFT may not use (8 atoms): 10 s on 4 vCPUs (Intel Xeon).", "The learned potential PET-OMat, screening and relaxations of candidate slabs, 4 runs (at most 128 atoms): from 28 s (1 face) to 3.9 min (13 faces) on 16 vCPUs, summing to 6.7 min.", "r²SCAN+rVV10 relaxation in a fixed cell, 4 runs (cell with vacuum): from 61 s (40 atoms, 5 k-points, 4 steps) to 2.4 min (64 atoms, 6 k-points, 5 steps) on 16 vCPUs (AMD EPYC), summing to 6.6 min.", "r²SCAN+rVV10 single point, 18 runs: from 18 s (8 atoms, 210 k-points) to 13 min (64 atoms, 28 k-points, cell with vacuum) on 16 vCPUs, summing to 45 min.", "r²SCAN+rVV10 single point, 3 runs (8 atoms): from 23 s (120 k-points) to 44 s (126 k-points) on 4 vCPUs (AMD EPYC), summing to 99 s.", "r²SCAN+rVV10 single point with band energies, 2 runs (64 atoms, cell with vacuum): 4.8 min (14 k-points, bands at 13 k-points) and 5.3 min (8 k-points, bands at 17 k-points) on 16 vCPUs (AMD EPYC).", "r²SCAN+rVV10 single point with band energies (8 atoms, 100 k-points, bands at 1 k-point): 15 s on 4 vCPUs (AMD EPYC).", "HSE06 single point (8 atoms, 100 k-points): 27 s on 16 vCPUs (AMD EPYC).", "HSE06 single point (40 atoms, 6 k-points, cell with vacuum): 42 min on 32 vCPUs (Intel Xeon).", "HSE06 single point (40 atoms, 4 k-points, cell with vacuum): 65 min on 16 vCPUs (AMD EPYC).", "Together these used 58 vCPU-hours.", "These runs were for 6 cuts of its faces together."]}}